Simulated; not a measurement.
{"formula": "FeIr3", "space_group": "P6_3/mmc", "property": "Bader charges", "method": {"name": "r²SCAN, with Bader's analysis of the density", "program": "our DFT code", "known_error": "In our tests on over 100 crystals, our DFT code's and VASP's mean charges of an element differed by 0.01 e in the median, and by about 0.3 e at most, in perchlorates, where our DFT code's match a calculation with all the electrons."}, "notes": ["A Bader charge is not an oxidation state: in a salt it's usually smaller, and in an alloy it also counts how the atoms share the space.", "Our own script averages the atoms' charges, and gives any maximum of the density on a bond between two like atoms of a non-metal or metalloid to those atoms.", "Electrons between the atoms, as in an electride, count as an atom's unless the density has a maximum there.", "The values leave out spin–orbit coupling.", "The remaining notes are on the crystal's structure and ground state.", "r²SCAN puts the magnetic metals Cr, Fe and Co too low in energy beside many of their compounds, so one that has been made can seem unstable, most of all where that element is among its competing phases.", "r²SCAN can give a metal moments that are too large, or that the real one lacks, and can choose the wrong order."], "caution": "The crystal's structure or ground state is in some doubt; see the notes after the results.", "values": {"mean_charges_e": {"Fe": 0.88, "Ir": -0.29}, "mean_basin_volumes_Å3": {"Fe": 9.0, "Ir": 15.4}}, "structure": {"cell": {"a": 5.411, "c": 4.34}, "sites": [["Fe", "2c", "1/3", "2/3", 0.25], ["Ir", "6h", 0.8309, 0.6618, 0.25]], "relaxed_in": "r²SCAN", "starting_structure": "a calculated one from the Materials Project"}, "ground_state": {"method": "r²SCAN", "program": "our DFT code", "energy_above_hull_meV_per_atom": 40, "magnetic_order": "antiferromagnetic"}, "notes_on_the_results": {"notes": ["The remaining notes are on the crystal's structure and ground state.", "Another structure of this formula, one from the Materials Project in space group I4/mmm, lies 25 meV per atom below the crystal.", "Another structure of this formula, one from the Materials Project in space group Pm-3m, lies 9 meV per atom below the crystal."]}, "run_times": {"this_property": ["Our DFT code, r²SCAN single point with Bader charges (32 atoms, 432 k-points, spin-polarised): 5.8 min on 16 vCPUs (AMD EPYC)."]}}